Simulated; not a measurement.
{"formula": "LaEr3S6", "space_group": "P2_1/m", "property": "lattice thermal conductivity", "of": {"temperature_K": 600}, "method": {"name": "the phonons' Boltzmann equation with three-phonon, four-phonon and isotope scattering, and wave-like tunnelling between branches, on forces from r²SCAN", "program": "Our DFT code, phono3py 4.13 and FourPhonon 1.3, with our own scripts for the force constants", "known_error": "In our test of r²SCAN near 300 K on 44 crystals that are bonded in three dimensions, it lay typically 13% above single crystals' measured values and 50% above polycrystals', and one in ten was off by a factor of 2."}, "notes": ["The crystal is taken as perfectly ordered, and any mixing of its elements on one kind of site, as in a solid solution, would usually lower the conductivity, and greatly if their masses differ widely.", "The conductivity is a mean over directions, for the perfect lattice as it is at 0 K, whether or not that survives to this temperature.", "The force constants were fitted to the forces in 70 randomly displaced supercells, with Born charges found by perturbation theory in our DFT code with r²SCAN.", "The strongest bonds set the cubic forces' share, which says little of a loosely held atom.", "The carriers' medians are weighted by the heat that each mode carries, and that of the free path needn't be the product of the other two. These medians follow whichever modes still carry the heat, so more scattering can raise them.", "Branches are counted from the lowest at each wavevector.", "The phonons' mesh has 325 wavevectors, and a listed mode's share of the heat is that of all its equivalent wavevectors together. The modes nearest Γ also stand for the longer waves that the mesh misses, so their shares, and those of the lowest frequencies, depend on the mesh.", "Tunnelling between branches is in the conductivity, and is left out of the shares of the heat and of the medians.", "The 4f levels of Er, which scatter phonons and hold heat in a real crystal, are left out.", "An element's sites are numbered in the order in which the structure lists them.", "Wavevectors q are in the reciprocal axes of the conventional cell.", "Our tests of these vibrations against measurement had no crystal with a partly filled 4f shell in the core.", "The remaining notes are on the crystal's structure and ground state.", "Er is calculated as trivalent, with its 4f electrons held in the core, so their moment and levels are left out. Its PAW file is pslibrary's, regenerated with an added f projector that was set by agreement with VASP.", "The gap in r²SCAN is typically 20 to 30% too narrow, by our tests."], "values": {"conductivity_W_per_m_K": 1.8, "conductivity_by_axis_W_per_m_K": {"a": 1.4, "b": 2.2, "c": 1.8}, "isotopically_pure_conductivity_W_per_m_K": 1.8, "conductivity_in_100_nm_grains_W_per_m_K": 1.4, "conductivity_by_axis_within_one_100_nm_grain_W_per_m_K": {"a": 1.1, "b": 1.8, "c": 1.4}, "frequency_below_which_heat_is_carried_in_100_nm_grains_cm-1": {"50%": 53, "90%": 111}, "percent_of_heat_by_the_lowest_three_branches_in_100_nm_grains": 52, "lattice_thermal_diffusivity_mm2_per_s": 1.0, "isochoric_heat_capacity_MJ_per_m3_K": 1.73, "heat_carriers": {"median_free_path_nm": 19, "median_speed_km_per_s": 2.2, "median_lifetime_ps": 8.7, "percent_of_heat_capacity_that_carries_half_the_heat": 0.78}, "frequency_below_which_heat_is_carried_cm-1": {"50%": 42, "90%": 103}, "percent_of_heat_by_frequency_cm-1": {"0 to 20": 9, "20 to 40": 37, "40 to 60": 22, "60 to 80": 12, "80 to 100": 9, "100 to 120": 5, "120 to 140": 2, "over 140": 4}, "percent_of_heat_by_branch": {"1": 18, "2": 21, "3": 23, "4": 4, "5": 3, "6": 3, "7 to 60": 28}, "modes_that_carry_the_most_heat": [{"branch": 3, "at": "q = (0, 0, 1/5)", "equivalent_wavevectors": 2, "frequency_cm-1": 31, "speed_km_per_s": 4.8, "lifetime_ps": 33, "percent_of_heat": 4.8}, {"branch": 3, "at": "q = (0, 1/13, 0)", "equivalent_wavevectors": 2, "frequency_cm-1": 31, "speed_km_per_s": 4.6, "lifetime_ps": 23, "percent_of_heat": 3.4}, {"branch": 3, "at": "q = (1/5, 0, 0)", "equivalent_wavevectors": 2, "frequency_cm-1": 30, "speed_km_per_s": 4.5, "lifetime_ps": 23, "percent_of_heat": 3.0}, {"branch": 3, "at": "q = (0, 1/13, 1/5)", "equivalent_wavevectors": 4, "frequency_cm-1": 42, "speed_km_per_s": 4.4, "lifetime_ps": 13, "percent_of_heat": 2.7}, {"branch": 3, "at": "q = (1/5, 1/13, −1/5)", "equivalent_wavevectors": 4, "frequency_cm-1": 44, "speed_km_per_s": 4.2, "lifetime_ps": 10, "percent_of_heat": 2.0}, {"branch": 3, "at": "q = (1/5, 1/13, 0)", "equivalent_wavevectors": 4, "frequency_cm-1": 39, "speed_km_per_s": 4.1, "lifetime_ps": 11, "percent_of_heat": 2.0}, {"branch": 1, "at": "q = (0, 0, 1/5)", "equivalent_wavevectors": 2, "frequency_cm-1": 15, "speed_km_per_s": 2.5, "lifetime_ps": 49, "percent_of_heat": 1.9}, {"branch": 2, "at": "q = (0, 1/13, 1/5)", "equivalent_wavevectors": 4, "frequency_cm-1": 24, "speed_km_per_s": 2.6, "lifetime_ps": 23, "percent_of_heat": 1.7}], "heat_capacity_weighted_anharmonic_linewidth_percent_of_frequency": 3.7, "cubic_forces_at_classical_thermal_displacements_percent_of_harmonic": 24, "four_phonon_percent_of_heat_carrying_phonons_scattering": 8, "tunnelling_percent_of_conductivity": 15}, "structure": {"cell": {"a": 11.032, "b": 3.982, "c": 11.298, "beta": 108.88}, "sites": [["La", "2e", 0.0515, 0.25, 0.196], ["Er", "2e", 0.1613, 0.25, 0.5883], ["Er", "2e", 0.4457, 0.25, 0.3336], ["Er", "2e", 0.6786, 0.25, 0.001], ["S", "2e", 0.1219, 0.25, 0.9634], ["S", "2e", 0.3925, 0.25, 0.556], ["S", "2e", 0.4781, 0.25, 0.1111], ["S", "2e", 0.7287, 0.25, 0.7697], ["S", "2e", 0.8011, 0.25, 0.2514], ["S", "2e", 0.9179, 0.25, 0.5909]], "relaxed_in": "r²SCAN", "starting_structure": "a calculated one from the Materials Project"}, "ground_state": {"method": "r²SCAN", "program": "our DFT code", "energy_above_hull_meV_per_atom": 0, "magnetic_order_without_4f_moments": "none"}, "notes_on_the_results": {"notes": ["The conductivity would be 7% higher without four-phonon scattering, and 1% lower in the relaxation-time approximation.", "Our own correction for the longest sound waves, which phono3py's mesh samples poorly, gives 13% of the conductivity.", "The grains' walls are taken to scatter every phonon. The conductivity in grains includes 0.27 W/(m K) of tunnelling, which was calculated again with the walls' scattering added to the modes' widths. The values by axis within one grain include tunnelling.", "Tunnelling isn't calculated again for the mean values without four-phonon scattering and with one isotope of each element, but is held at 0.27 W/(m K).", "By the fitted force constants, the lowest optical mode at Γ is 45 cm⁻¹, moving the atoms mostly along b, with 79% of its kinetic energy on Er (43% on Er1 and 24% on Er3) and 17% on S; and the lowest mode of the waves that double the cell, at q = (1/2, 0, 0), is 29 cm⁻¹, moving the atoms mostly along b, with 57% of its kinetic energy on Er (50% on Er1), 22% on La and 21% on S. Under 40 cm⁻¹ the fit can be off by tens of cm⁻¹, and can hide a weak instability. A mode can be low because its atoms are heavy, so these shares needn't show which atom is held most loosely.", "A separate calculation of its harmonic spectrum, by frozen waves, found no imaginary mode at its own wavevectors."]}, "run_times": {"this_property": ["Drawing of randomly displaced supercells: 2 s on 4 vCPUs (AMD EPYC).", "Our DFT code, r²SCAN single point, 74 runs: from 13 s (60 atoms, 4 k-points) to 77 s (100 atoms, 2×2×2 k-mesh) on 16 vCPUs, summing to 34 min.", "Our DFT code, r²SCAN DFPT permittivity and Born charges with their ground state (20 atoms, 48 k-points, 336-point k-mesh for the field's response in a reduced basis): 11 min on 16 vCPUs (AMD EPYC).", "phono3py and FourPhonon, phonon Boltzmann transport with three-phonon scattering and randomly sampled four-phonon processes, after a fit of force constants to given forces (20 atoms, 325 three-phonon q-points): 7.5 min on 16 vCPUs (AMD EPYC).", "Together these used 14 vCPU-hours."]}}